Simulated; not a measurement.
{"formula": "Ca2InGaS5", "space_group": "Cmc2_1", "property": "infrared spectrum", "method": {"name": "r²SCAN, from the harmonic vibrations at Γ and the Born charges", "program": "dft", "known_error": "In our tests of r²SCAN on 200 measured infrared and Raman lines of 41 crystals, half of the frequencies were within 1.6% and nine in ten within 7%, soft ones worst, but no intensity was compared with a measurement."}, "notes": ["By symmetry, the optical modes are 9A2, seen in Raman spectra alone; and 17A1 + 8B1 + 17B2, seen in both Raman and infrared spectra.", "Only a few kinds of bond are examined in naming a mode's motion, so it may also stretch others.", "The lines are at their harmonic, transverse frequencies. Stability away from Γ wasn't calculated. Intensities are areas, averaged over directions and for a mole of the formula as it's written. A relative one has the largest as 100, and is null where symmetry forbids the line. Brackets give the direction of the field that is absorbed. Only the main shares of the kinetic energy are given.", "The remaining notes are on the crystal's structure and ground state.", "The gap in r²SCAN is typically 20 to 30% too narrow, by our tests."], "values": {"infrared_active_lines": 42, "strongest_line_cm-1": 210, "its_intensity_km_per_mol": 731, "total_intensity_km_per_mol": 3947, "highest_polar_longitudinal_frequency_cm-1": 415, "lines": [{"frequency_cm-1": 48, "symmetry": "A1 (∥ c)", "relative_intensity": 4, "raman_active": true, "kinetic_energy": "In 43%, S 28%, Ga 16%"}, {"frequency_cm-1": 54, "symmetry": "A2", "relative_intensity": null, "raman_active": true, "kinetic_energy": "In 47%, S 35%"}, {"frequency_cm-1": 74, "symmetry": "B2 (∥ b)", "relative_intensity": 2, "raman_active": true, "kinetic_energy": "In 65%, S 21%"}, {"frequency_cm-1": 75, "symmetry": "B1 (∥ a)", "relative_intensity": 0, "raman_active": true, "kinetic_energy": "In 36%, S 36%, Ca 26%"}, {"frequency_cm-1": 77, "symmetry": "A1 (∥ c)", "relative_intensity": 0, "raman_active": true, "kinetic_energy": "Ga 37%, S 27%, In 21%"}, {"frequency_cm-1": 81, "symmetry": "B2 (∥ b)", "relative_intensity": 10, "raman_active": true, "kinetic_energy": "Ca 68%, S 20%"}, {"frequency_cm-1": 87, "symmetry": "A1 (∥ c)", "relative_intensity": 2, "raman_active": true, "kinetic_energy": "Ca 61%, S 26%"}, {"frequency_cm-1": 92, "symmetry": "A2", "relative_intensity": null, "raman_active": true, "kinetic_energy": "Ga 49%, S 28%"}, {"frequency_cm-1": 94, "symmetry": "A2", "relative_intensity": null, "raman_active": true, "kinetic_energy": "Ca 49%, S 30%, In 21%"}, {"frequency_cm-1": 95, "symmetry": "B1 (∥ a)", "relative_intensity": 2, "raman_active": true, "kinetic_energy": "Ga 52%, S 25%"}, {"frequency_cm-1": 97, "symmetry": "A1 (∥ c)", "relative_intensity": 6, "raman_active": true, "kinetic_energy": "S 51%, Ca 33%"}, {"frequency_cm-1": 100, "symmetry": "B2 (∥ b)", "relative_intensity": 2, "raman_active": true, "kinetic_energy": "S 34%, Ga 31%, In 28%"}, {"frequency_cm-1": 112, "symmetry": "A2", "relative_intensity": null, "raman_active": true, "kinetic_energy": "Ca 55%, S 28%"}, {"frequency_cm-1": 114, "symmetry": "B2 (∥ b)", "relative_intensity": 7, "raman_active": true, "kinetic_energy": "S 48%, Ga 30%, Ca 18%"}, {"frequency_cm-1": 115, "symmetry": "A1 (∥ c)", "relative_intensity": 12, "raman_active": true, "kinetic_energy": "In 37%, S 30%, Ca 22%"}, {"frequency_cm-1": 124, "symmetry": "A2", "relative_intensity": null, "raman_active": true, "kinetic_energy": "S 84%"}, {"frequency_cm-1": 130, "symmetry": "B2 (∥ b)", "relative_intensity": 4, "raman_active": true, "kinetic_energy": "Ca 47%, In 28%, S 17%"}, {"frequency_cm-1": 136, "symmetry": "B2 (∥ b)", "relative_intensity": 0, "raman_active": true, "kinetic_energy": "Ca 65%, S 23%"}, {"frequency_cm-1": 136, "symmetry": "B1 (∥ a)", "relative_intensity": 0, "raman_active": true, "kinetic_energy": "Ca 89%"}, {"frequency_cm-1": 145, "symmetry": "A1 (∥ c)", "relative_intensity": 2, "raman_active": true, "kinetic_energy": "Ca 56%, S 34%"}, {"frequency_cm-1": 149, "symmetry": "B1 (∥ a)", "relative_intensity": 18, "raman_active": true, "kinetic_energy": "S 76%, In 16%"}, {"frequency_cm-1": 169, "symmetry": "B2 (∥ b)", "relative_intensity": 27, "raman_active": true, "kinetic_energy": "S 54%, Ca 29%, Ga 17%"}, {"frequency_cm-1": 171, "symmetry": "A1 (∥ c)", "relative_intensity": 9, "raman_active": true, "kinetic_energy": "Ca 61%, S 33%"}, {"frequency_cm-1": 174, "symmetry": "B1 (∥ a)", "relative_intensity": 2, "raman_active": true, "kinetic_energy": "S 92%"}, {"frequency_cm-1": 184, "symmetry": "B2 (∥ b)", "relative_intensity": 5, "raman_active": true, "kinetic_energy": "S 62%, Ca 37%"}, {"frequency_cm-1": 187, "symmetry": "A1 (∥ c)", "relative_intensity": 8, "raman_active": true, "kinetic_energy": "S 49%, Ca 43%"}, {"frequency_cm-1": 190, "symmetry": "A2", "relative_intensity": null, "raman_active": true, "kinetic_energy": "S 68%, Ca 31%"}, {"frequency_cm-1": 200, "symmetry": "A1 (∥ c)", "relative_intensity": 27, "raman_active": true, "kinetic_energy": "S 72%"}, {"frequency_cm-1": 200, "symmetry": "A2", "relative_intensity": null, "raman_active": true, "kinetic_energy": "S 67%, Ca 29%"}, {"frequency_cm-1": 210, "symmetry": "B1 (∥ a)", "relative_intensity": 100, "raman_active": true, "kinetic_energy": "S 61%, Ca 38%"}, {"frequency_cm-1": 210, "symmetry": "B2 (∥ b)", "relative_intensity": 73, "raman_active": true, "kinetic_energy": "S 63%, Ca 23%"}, {"frequency_cm-1": 213, "symmetry": "A1 (∥ c)", "relative_intensity": 16, "raman_active": true, "kinetic_energy": "S 50%, In 26%, Ca 24%"}, {"frequency_cm-1": 217, "symmetry": "B1 (∥ a)", "relative_intensity": 36, "raman_active": true, "kinetic_energy": "S 86%"}, {"frequency_cm-1": 224, "symmetry": "B2 (∥ b)", "relative_intensity": 5, "raman_active": true, "kinetic_energy": "S 65%, Ca 29%"}, {"frequency_cm-1": 226, "symmetry": "A1 (∥ c)", "relative_intensity": 40, "raman_active": true, "kinetic_energy": "S 69%, Ca 28%"}, {"frequency_cm-1": 228, "symmetry": "A2", "relative_intensity": null, "raman_active": true, "kinetic_energy": "S 83%"}, {"frequency_cm-1": 238, "symmetry": "B2 (∥ b)", "relative_intensity": 21, "raman_active": true, "kinetic_energy": "S 72%, Ca 22%"}, {"frequency_cm-1": 265, "symmetry": "A1 (∥ c)", "relative_intensity": 5, "raman_active": true, "kinetic_energy": "S 82%"}, {"frequency_cm-1": 269, "symmetry": "B2 (∥ b)", "relative_intensity": 2, "raman_active": true, "kinetic_energy": "S 78%"}, {"frequency_cm-1": 276, "symmetry": "A1 (∥ c)", "relative_intensity": 2, "raman_active": true, "kinetic_energy": "S 90%"}, {"frequency_cm-1": 294, "symmetry": "B2 (∥ b)", "relative_intensity": 2, "raman_active": true, "kinetic_energy": "S 83%"}, {"frequency_cm-1": 302, "symmetry": "B2 (∥ b)", "relative_intensity": 5, "raman_active": true, "kinetic_energy": "S 89%"}, {"frequency_cm-1": 305, "symmetry": "A1 (∥ c)", "relative_intensity": 0, "raman_active": true, "kinetic_energy": "S 94%"}, {"frequency_cm-1": 322, "symmetry": "B2 (∥ b)", "relative_intensity": 1, "raman_active": true, "kinetic_energy": "S 93%"}, {"frequency_cm-1": 324, "symmetry": "B1 (∥ a)", "relative_intensity": 34, "raman_active": true, "kinetic_energy": "S 76%, Ga 24%", "motion": "stretches Ga–S"}, {"frequency_cm-1": 325, "symmetry": "A2", "relative_intensity": null, "raman_active": true, "kinetic_energy": "S 77%, Ga 23%", "motion": "stretches Ga–S"}, {"frequency_cm-1": 325, "symmetry": "A1 (∥ c)", "relative_intensity": 8, "raman_active": true, "kinetic_energy": "S 84%", "motion": "stretches Ga–S"}, {"frequency_cm-1": 337, "symmetry": "B2 (∥ b)", "relative_intensity": 13, "raman_active": true, "kinetic_energy": "S 73%, Ga 20%", "motion": "stretches Ga–S"}, {"frequency_cm-1": 339, "symmetry": "A1 (∥ c)", "relative_intensity": 2, "raman_active": true, "kinetic_energy": "S 74%, Ga 23%", "motion": "stretches Ga–S"}, {"frequency_cm-1": 388, "symmetry": "A1 (∥ c)", "relative_intensity": 21, "raman_active": true, "kinetic_energy": "S 71%, Ga 29%", "motion": "stretches Ga–S"}, {"frequency_cm-1": 413, "symmetry": "B2 (∥ b)", "relative_intensity": 2, "raman_active": true, "kinetic_energy": "S 67%, Ga 32%", "motion": "stretches Ga–S"}]}, "structure": {"cell": {"a": 3.775, "b": 17.378, "c": 11.868}, "sites": [["Ca", "4a", 0, 0.1084, 0], ["Ca", "4a", 0, 0.1234, 0.3584], ["In", "4a", 0, 0.2175, 0.6403], ["Ga", "4a", 0, 0.4418, 0.2315], ["S", "4a", 0, 0.0451, 0.6221], ["S", "4a", 0, 0.2829, 0.9905], ["S", "4a", 0, 0.3153, 0.2895], ["S", "4a", 0, 0.3603, 0.6723], ["S", "4a", 0, 0.5006, 0.3976]], "relaxed_in": "r²SCAN", "starting_structure": "a calculated one from the Alexandria database"}, "ground_state": {"method": "r²SCAN", "program": "dft", "energy_above_hull_meV_per_atom": 37, "magnetic_order": "none"}, "notes_on_the_results": {"notes": ["The Born charges, as means over directions and each element's atoms, are 2.64 for Ca, 3.36 for In, 2.57 for Ga and −2.24 for S. A line's dipole needn't follow from the mean Born charges, since their principal values run from 2.72 to 3.98 for In and from −2.82 to −1.63 for S."]}, "run_times": {"this_property": ["r²SCAN DFPT Γ-point phonons, permittivity and Born charges with their ground state (18 atoms, 81 k-points, further k-points of its own for the field's response): 1.9 min on 16 vCPUs (Intel Xeon)."]}}